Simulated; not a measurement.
{"formula": "Ag6UF12", "space_group": "R-3", "property": "relaxed structure and formation energy", "method": {"name": "r²SCAN", "program": "dft", "known_error": "On compounds of Pa to Cm in our tests, with or without rVV10, it missed over 50 measured formation enthalpies by 0.07 to 0.08 eV per atom and 147 volumes by 2.2% on average. Its competing phases and elements may have used any of our builds. Put on one zero, their energies agreed within 0.13 meV per atom in nine of ten, but about one magnetic run in fifty ended in another state."}, "notes": ["A learned potential took the relaxation's first steps, and DFT finished it. No distortion of lower symmetry was looked for, except any that an order of spins or orbitals brings, so the crystal may be unstable against one.", "The values with spin–orbit coupling rest on a further run, with no atom moved and the spins started along c. All the others leave it out. With Pa to Cm we haven't tested the coupling's effect on the formation energy against measurement, and it can differ much between functionals and between programs.", "The hull is built from a list of measured and predicted phases of these elements, in the same method. Most of those were relaxed by a learned potential and then loosely by DFT, which in a few left the potential's cell as it was.", "In our tests the cohesive energies of 22 transition metals missed by 0.4 eV per atom on average, and a compound carries its elements' errors in proportion.", "In our tests the cohesive energies of Th to Cm missed by up to 1 eV per atom.", "The states at the Fermi level are averaged over about 0.1 eV.", "A label such as F1 counts that element's sites, in the structure's order.", "The formation energy is relative to fcc Ag, α-U and F₂ molecules.", "Our list of phases has no other structure of this formula, so none was compared.", "A partly filled 5f shell has several states in r²SCAN, and a calculation can end in one that is up to 0.1 eV per atom above the lowest, with another gap and another ranking of the magnetic orders. In our tests against measurement, r²SCAN bound uranium's fluorides and chlorides too strongly, by 0.06 to 0.24 eV per atom, and most at its highest valences.", "The moments on uranium are the spins alone, without the orbital moment, which opposes the spin and is usually as large or larger. The real moments on uranium, and their order, may be quite different, or they may vanish.", "Uranium has no stable isotope, so this crystal is radioactive.", "Without a U, r²SCAN can turn an insulating oxide or halide with moments into a metal.", "r²SCAN can give a metal moments that are too large, or that the real one lacks, and can choose the wrong order."], "caution": "Some of these results are doubtful; see the notes after them.", "structure": {"cell": {"a": 10.342, "c": 10.022}, "sites": [["Ag", "18f", 0.0255, 0.2386, 0.6338], ["U", "3a", 0, 0, 0], ["F", "18f", 0.0113, 0.2277, 0.3925], ["F", "18f", 0.0485, 0.1832, 0.88]], "relaxed_in": "r²SCAN", "before_relaxation": {"source": "a calculated one from the Alexandria database", "space_group": "R-3", "cell": {"a": 10.587, "c": 10.321}, "sites": [["Ag", "18f", 0.0213, 0.2356, 0.6323], ["U", "3a", 0, 0, 0], ["F", "18f", 0.0084, 0.2255, 0.3905], ["F", "18f", 0.0336, 0.1742, 0.8826]]}}, "values": {"formation_energy_eV_per_atom": -1.991, "energy_above_hull_meV_per_atom": 48, "cohesive_energy_eV_per_atom": 3.74, "band_gap_eV": 0.0, "states_at_fermi_level_per_eV_per_atom": 0.36, "unenhanced_sommerfeld_coefficient_mJ_per_K2_per_mol_of_atoms": 0.85, "density_g_per_cm3": 5.97, "volume_Å3_per_atom": 16.29, "magnetic_order": "ferromagnetic", "kind_of_order_is_decided_in_this_method": false, "net_moment_μB_per_formula_unit": 2.0, "formation_energy_with_spin_orbit_eV_per_atom": -1.999, "band_gap_with_spin_orbit_eV": 0.0, "states_at_fermi_level_with_spin_orbit_per_eV_per_atom": 0.37, "dimensions_of_bonding": 3, "is_polar": false, "nearest_neighbours_Å": {"U–F": 2.08, "Ag–F": 2.23}, "neighbours": {"Ag": "6 F at 2.23 to 2.78 Å [1 more F at 3.03 Å]", "U": "6 F at 2.08 Å [UF₆ octahedron]", "F1": "4 Ag at 2.23 to 2.44 Å", "F2": "1 U at 2.08 Å and 2 Ag at 2.57 and 2.78 Å"}, "shortest_distances_of_other_pairs_Å": {"Ag–Ag": 3.54, "Ag–U": 3.97}, "lowest_mixture_of_other_formulas": [{"formula": "AgUF6", "space_group": "P4_2/mcm", "share_of_atoms": 0.421, "formation_energy_eV_per_atom": -3.18, "structure_is_from": "the Materials Project"}, {"formula": "Ag3F4", "space_group": "I-42d", "share_of_atoms": 0.368, "formation_energy_eV_per_atom": -1.241, "structure_is_by_analogy": true}, {"formula": "AgF", "space_group": "P6_3/mmc", "share_of_atoms": 0.21, "formation_energy_eV_per_atom": -1.159, "structure_is_from": "our own calculations"}], "energy_above_that_mixture_meV_per_atom": 48}, "notes_on_the_results": {"notes": ["Through its 6 F, Ag shares edges with 5 Ag, and corners with 4 Ag (Ag–F–Ag 121 to 127°) and 2 U. Through its 6 F, U shares corners with 12 Ag.", "The AgF in the mixture lies 20 meV per atom below a measured form, which is in space group Fm-3m (COD 9008598).", "The magnetic order is undecided, since the lowest states are too close to rank with confidence.", "Any gap is under 0.05 eV. Its Fermi level lies about 0.2 eV below a gap of about 1.1 eV, with 1 hole between them for every 19 atoms. r²SCAN puts the filled 5f levels of uranium too high and the empty ones too low, which can close a gap, and then makes its magnetic order unreliable."]}, "run_times": {"relaxation_and_ground_state": ["The learned potential PET-OMat, first guess at the structure, which DFT may not use (19 atoms): 14 s on 4 vCPUs (Intel Xeon).", "r²SCAN single point, 2 runs (19 atoms): 19 s (100 k-points, light settings) and 36 s (54 k-points, spin-polarised) on 4 vCPUs (Intel Xeon).", "r²SCAN single point, 17 runs (spin-polarised, light settings): from 9 s (19 atoms, 81 k-points) to 2.0 min (76 atoms, 32 k-points) on 16 vCPUs, summing to 9.0 min.", "r²SCAN relaxation, 5 runs (spin-polarised): from 48 s (19 atoms, 320 k-points, 2 steps) to 23 min (38 atoms, 256 k-points, 6 steps) on 16 vCPUs, summing to 40 min.", "r²SCAN relaxation (76 atoms, 128 k-points, spin-polarised, 6 steps): 1.9 h on 32 vCPUs (Intel Xeon).", "r²SCAN single point with band energies, 2 runs (19 atoms, 8×8×8 k-mesh, spin-polarised): 33 s (bands at 25 k-points) and 64 s (bands at 138 k-points) on 16 vCPUs (Intel Xeon).", "r²SCAN single point with density of states (19 atoms, 81 k-points, 648-point k-mesh for the density of states, spin-polarised): 31 s on 16 vCPUs (Intel Xeon).", "r²SCAN+SOC single point with density of states (19 atoms, 81 k-points, 648-point k-mesh for the density of states): 16 min on 16 vCPUs (Intel Xeon).", "Together these used 77 vCPU-hours."]}}